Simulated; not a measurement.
{"formula": "Rb2NpI4Cl2", "space_group": "C2/m", "property": "relaxed structure and formation energy", "method": {"name": "r²SCAN+rVV10", "program": "dft", "known_error": "On compounds of Pa to Cm in our tests, with or without rVV10, it missed over 50 measured formation enthalpies by 0.07 to 0.08 eV per atom and 147 volumes by 2.2% on average."}, "notes": ["A learned potential took the relaxation's first steps, and DFT finished it. No distortion of lower symmetry was looked for, except any that an order of spins or orbitals brings, so the crystal may be unstable against one.", "The values with spin–orbit coupling rest on a further run, with no atom moved and the spins started along c. All the others leave it out. With Pa to Cm we haven't tested the coupling's effect on the formation energy against measurement, and it can differ much between functionals and between programs.", "The hull is built from a list of measured and predicted phases of these elements, in the same method. Most of those were relaxed by a learned potential and then loosely by DFT, which in a few left the potential's cell as it was.", "In our tests the cohesive energies of Th to Cm missed by up to 1 eV per atom.", "The formation energy is relative to bcc Rb, α-Np, solid I₂ and Cl₂ molecules.", "Our list of phases has no other structure of this formula, so none was compared.", "A partly filled 5f shell has several states in r²SCAN, and a calculation can end in one that is up to 0.1 eV per atom above the lowest, with another gap and another ranking of the magnetic orders.", "The moments on neptunium are the spins alone, without the orbital moment, which opposes the spin and is usually as large or larger. The real moments on neptunium, and their order, may be quite different, or they may vanish.", "Neptunium has no stable isotope, so this crystal is radioactive.", "Its gap is called direct or indirect in the zone of the magnetic cell, which is twice as large as the crystal's primitive cell and folds its bands. r²SCAN puts the filled 5f levels of neptunium too high and the empty ones too low, so the real gap may be much wider than r²SCAN's, as it was by 1.5 to 2 eV in our tests of three dioxides.", "r²SCAN+rVV10 can choose the wrong magnetic order, or give one to a crystal that really has none."], "values": {"formation_energy_eV_per_atom": -1.727, "energy_above_hull_meV_per_atom": 19, "cohesive_energy_eV_per_atom": 3.39, "band_gap_eV": 1.33, "gap_is_direct": false, "least_direct_gap_eV": 1.38, "density_g_per_cm3": 4.68, "volume_Å3_per_atom": 38.89, "magnetic_order": "antiferromagnetic", "kind_of_order_is_decided_in_this_method": true, "net_moment_μB_per_formula_unit": 0.0, "formation_energy_with_spin_orbit_eV_per_atom": -1.717, "band_gap_with_spin_orbit_eV": 1.26, "dimensions_of_bonding": 3, "is_polar": false, "nearest_neighbours_Å": {"Np–Cl": 2.57, "Np–I": 3.0, "Rb–Cl": 3.36}, "neighbours": {"Rb": "1 Cl at 3.36 Å and 8 I (2 at 3.83, 2 at 3.86 and 4 at 3.95 Å)", "Np": "2 Cl at 2.57 Å (180° apart) and 4 I at 3.00 Å [NpCl₂I₄ octahedron]", "I": "1 Np at 3.00 Å and 4 Rb (1 at 3.83, 1 at 3.86 and 2 at 3.95 Å)", "Cl": "1 Np at 2.57 Å and 1 Rb at 3.36 Å"}, "lowest_mixture_of_other_formulas": [{"formula": "Rb2NpI6", "space_group": "P2_1/c", "share_of_atoms": 0.333, "formation_energy_eV_per_atom": -1.444, "structure_is_from": "Alexandria"}, {"formula": "NpCl3", "space_group": "P6_3/m", "share_of_atoms": 0.296, "formation_energy_eV_per_atom": -2.533, "structure_is_from": "the Materials Project"}, {"formula": "RbI", "space_group": "Fm-3m", "share_of_atoms": 0.222, "formation_energy_eV_per_atom": -1.71, "structure_is_from": "the Materials Project"}, {"formula": "RbI3", "space_group": "Pnma", "share_of_atoms": 0.148, "formation_energy_eV_per_atom": -0.905, "structure_is_from": "the Materials Project"}], "energy_above_that_mixture_meV_per_atom": 19}, "structure": {"cell": {"a": 13.076, "b": 8.299, "c": 6.525, "beta": 98.62}, "sites": [["Rb", "4i", 0.3422, 0, 0.7079], ["Np", "2a", 0, 0, 0], ["I", "8j", 0.106, 0.2586, 0.7875], ["Cl", "4i", 0.1519, 0, 0.299]], "relaxed_in": "r²SCAN+rVV10", "before_relaxation": {"source": "a calculated one from the Alexandria database", "space_group": "C2/m", "cell": {"a": 13.53, "b": 8.51, "c": 6.913, "beta": 101.49}, "sites": [["Rb", "4i", 0.333, 0, 0.7226], ["Np", "2a", 0, 0, 0], ["I", "8j", 0.0976, 0.2543, 0.7969], ["Cl", "4i", 0.1542, 0, 0.2893]]}}, "run_times": {"relaxation_and_ground_state": ["The learned potential PET-OMat, first guess at the structure, which DFT may not use (9 atoms): 7 s on 4 vCPUs (AMD EPYC).", "r²SCAN+rVV10 single point, 6 runs (9 atoms): from 51 s (30 k-points, light settings) to 2.4 min (30 k-points, spin-polarised) on 4 vCPUs (Intel Xeon), summing to 9.2 min.", "r²SCAN+rVV10 single point, 7 runs (18 atoms, spin-polarised): from 27 s (16 k-points, light settings) to 8.6 min (60 k-points) on 16 vCPUs, summing to 20 min.", "r²SCAN+rVV10 relaxation, 8 runs (spin-polarised): from 1.7 min (18 atoms, 18 k-points, 2 steps) to 11 min (18 atoms, 72 k-points, 2 steps) on 16 vCPUs, summing to 44 min.", "r²SCAN+rVV10 relaxation, 2 runs (18 atoms, 60 k-points, spin-polarised, 2 steps): 4.2 to 6.7 min each on 32 vCPUs (Intel Xeon).", "r²SCAN+rVV10 single point with band energies, 4 runs (18 atoms, spin-polarised): from 4.1 min (12 k-points, bands at 12 k-points) to 19 min (72 k-points, bands at 95 k-points) on 16 vCPUs (Intel Xeon), summing to 48 min.", "r²SCAN+rVV10+SOC single point with band energies (18 atoms, 12 k-points, bands at 12 k-points): 26 min on 16 vCPUs (Intel Xeon).", "Together these used 43 vCPU-hours."]}}